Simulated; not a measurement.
{"formula": "LiPrO2", "space_group": "P2_1/c", "property": "point defect", "of": {"defect": "Li on Pr's site"}, "method": {"name": "HSE06 supercell at one k-point, with the atoms held where r²SCAN left them after a search in PBEsol, and corrected for its size", "program": "VASP 6.6.1, with our DFT code for the band gap and the permittivities, and pydefect 0.10.1 for the correction", "known_error": "This sort of defect wasn't checked systematically, but donors' levels deeper than 0.1 eV were 0.3 eV from measured ones on average, and anion vacancies' 0.5 eV; it binds localised holes less deeply than our study in r²SCAN, by up to 2 eV in the widest gaps."}, "notes": ["Charges from 0 to −2 were calculated, in a supercell of 64 atoms whose images lie 9.5 Å apart. There, at one mean-value k-point, away from Γ, VASP relaxed eleven defect structures with PBEsol, and then, with r²SCAN, the best at each charge that the defect held. A relaxation stops, often at its first step in the second functional, once it is predicted to gain under 4 meV more in the first or 8 meV in the second, and that gain is counted. One that runs out of steps may have up to 50 meV left. The size correction (after Kumagai and Oba) uses a static permittivity of 15.1 to 19.5 by axis.", "This Li has no valence electron left to give once the defect's charge is −2, so at 0 the further holes are on the host's atoms. Only the nearest neighbours are listed, so longer bonds may be left out.", "The remaining notes are on the crystal's structure and ground state.", "Pr is calculated as trivalent, with its 4f electrons held in the core, so their moment and levels are left out. Its PAW file is pslibrary's, regenerated with an added f projector that was set by agreement with VASP.", "Pr's filled 4f level can really lie above the anions' bands, and narrow the gap greatly.", "The gap in r²SCAN is usually too narrow, unless a real 4f level lies inside it."], "caution": "Some of these results are doubtful; see the notes after them.", "structure": {"cell": {"a": 5.813, "b": 6.146, "c": 5.827, "beta": 102.26}, "sites": [["Li", "4e", 0.1638, 0.1418, 0.1888], ["Pr", "4e", 0.2989, 0.57, 0.1984], ["O", "4e", 0.0733, 0.6305, 0.7961], ["O", "4e", 0.4084, 0.2386, 0.9838]], "relaxed_in": "r²SCAN", "starting_structure": "a calculated one from the Materials Project"}, "values": {"host_band_gap_eV": 4.96, "stable_charges": [0, -2], "further_charges_may_be_stable": true, "transition_levels": [{"charges": "0/-2", "above_valence_band_eV": 1.0, "below_conduction_band_eV": 3.95}]}, "ground_state": {"method": "r²SCAN", "program": "our DFT code", "energy_above_hull_meV_per_atom": 0, "magnetic_order_without_4f_moments": "none"}, "notes_on_the_results": {"notes": ["VASP then ran HSE06 on three of the defect's structures and on the perfect cell, with the atoms held. Those are the states that were stable in r²SCAN or might become so, and the hybrid hasn't tested any other charge. The valence-band top is the perfect cell's highest level, moved by r²SCAN's step from its k-point to the true top, and the gap of 5.0 eV is HSE06's by our DFT code. The 4f electrons of Pr are held in the core, so any band edge, level or trapping that they would bring is left out.", "As the Fermi level rises through the gap, the defect's charge goes from 0 to −2. (0/−2) lies 1.00 eV above the valence-band top and 3.95 eV below the conduction-band bottom. It takes more than one electron at once (negative U), and there the charge −1 lies 0.18 eV higher. No positive state was found to be stable in the gap.", "Counting from the valence-band top, the study from r²SCAN's energies, in the same gap, has (0/−1) unsettled at 0.66 eV; (−1/−2) at 1.18 eV. That study's energy at a charge of −1 isn't plain r²SCAN's, whose self-interaction tends to spread a carrier. The trapped hole's energy is taken from its orbital, as calculated in the same structure without that carrier.", "At a charge of −2, it has 3 O at 2.01 to 2.08 Å, where Pr had 7 O at 2.40 to 2.54 Å and 1 Li at 2.74 Å (of which 1 Li is now 3.07 Å away and 4 O are now 3.02 to 3.25 Å away), and lies 0.8 Å off the site. At a charge of 0, it has 4 O at 1.94 to 2.50 Å and 1 Li at 2.94 Å, where Pr had 7 O at 2.40 to 2.54 Å and 1 Li at 2.74 Å (of which 3 O are now 2.82 to 3.37 Å away), and lies 0.7 Å off the site, and one O atom has moved 1.4 Å off its site, and two O have formed a bond of 1.53 Å.", "At a charge of 0, HSE06 leaves a force of 0.9 eV/Å, net of any in the perfect cell, on an atom, so that state might gain up to some tenths of an eV by relaxing. With self-interaction taken out, the study in r²SCAN traps a hole 1.18 eV from the valence-band top, at a charge of −1. Methods can differ by half an eV or more on such a carrier, even on one structure.", "A real Pr ion may take a hole itself, and turn tetravalent, so a state or level that has holes on other atoms may not be real. No run was made at a positive charge, since the search stops where PBEsol shows no level of the defect's own for more holes, so such a state isn't ruled out.", "HSE06 often makes so wide a gap too narrow, by a few tenths of an eV or, in the widest, by over 2 eV, so levels may lie further from one edge or both than is given, and one just inside the true gap may be missed.", "The remaining notes are on the crystal's structure and ground state.", "Learned potentials relaxed some other structures of this formula and put them higher, and DFT didn't calculate them, so one may still be lower."]}, "run_times": {"this_property": ["Our DFT code, r²SCAN single point (16 atoms, 48 k-points): 10 s on 4 vCPUs (AMD EPYC).", "Our DFT code, HSE06 single point with band energies (16 atoms, 30 k-points, bands at 3 k-points): 73 s on 16 vCPUs (AMD EPYC).", "Our DFT code, r²SCAN single point with band energies (16 atoms, 90 k-points, bands at 4 k-points): 12 s on 4 vCPUs (AMD EPYC).", "Our DFT code, r²SCAN DFPT Γ-point phonons, permittivity and Born charges with their ground state (16 atoms, 48 k-points, 4×4×4 k-mesh for the field's response in a reduced basis, 128-point k-mesh for the sum of the electric susceptibility): 4.5 min on 16 vCPUs (AMD EPYC).", "pydefect, finite-size charge corrections, 25 runs: 2 to 8 s each on 4 vCPUs (AMD EPYC), summing to 93 s.", "Its runs, timed or not, include those on the perfect crystal, and the semilocal search for the defect's structures."]}}